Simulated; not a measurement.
{"formula": "La(CO3)F", "space_group": "P-62m", "property": "doping limits", "method": {"name": "r²SCAN supercells of the charged native defects, at one k-point, corrected for their size, and set against HSE06's band edges", "program": "VASP 6.6.1, with our DFT code for the band edges and the permittivity, and pydefect 0.10.1 for the correction", "known_error": "Where two crystals' limits differed by 0.75 eV or more, the one with the lower value had reached the higher measured carrier density in 26 of 26 p-type pairs, mostly against three oxides, and 36 of 47 n-type ones, and in wide gaps the limits can be too hopeful by 0.7 eV or more."}, "notes": ["The limits are from vacancies of La, C, O and F; the vacancy of a whole CO₃ ion; interstitial La, C, O and F; the antisites F on O, F on La, F on C, O on La, O on C, La on F, La on O, C on F, C on O and O on F. Net charges are in brackets, with any spin. With its electrons paired, each is taken at its usual charges, or, if it has none, at growing charges of both signs, up to one that is too great for it, and beyond 4 only as far as its ions' full charges lead. Unpaired electrons are tried where one of those states has a level for them. A listed state needn't be the defect's stable one anywhere in the gap, and at a high charge may include carriers that the host traps beside it. No molecular ion was calculated as an interstitial. The supercell has 108 atoms, and its images lie 9.8 Å apart. There, at one mean-value k-point, away from Γ, VASP relaxed 141 defect structures with PBEsol, and then, with r²SCAN, each defect's best at each charge that it held. A relaxation stops, often at its first step in the second functional, once it is predicted to gain under 4 meV more in the first or 8 meV in the second, and that gain is counted. One that runs out of steps may have up to 50 meV left. The size correction (after Kumagai and Oba) uses a static permittivity of 12.6 to 13.6 by axis.", "A limit is the Fermi level at which the first of these native defects costs nothing, and says nothing of whether a dopant dissolves or is shallow. The growth may be as rich in F as the element is at 0 K, and isn't limited by the hot gas.", "Aligned by the mean electrostatic potential, HSE06's valence-band top lies 0.85 eV below r²SCAN's, and its conduction-band bottom 1.06 eV above r²SCAN's, whose gap is 4.93 eV with the supercell's settings. HSE06 can make a gap this wide too narrow, and both limits too hopeful. In our tests the limits were up to 0.7 eV too hopeful in main-group oxides and nitrides, and the gaps fell shortest in salts, while those of titanates and a tantalate were about right. The chemical potentials are bounded by the crystal's competing phases, calculated in our DFT code with r²SCAN at 0 K, and by O₂ at 1000 K and 1 bar, with free energies from CODATA and the NIST-JANAF tables. Any lower form of its own formula is ignored.", "The remaining notes are on the crystal's structure and ground state.", "The gap in r²SCAN is typically 20 to 30% too narrow, by our tests."], "caution": "Some of these results are doubtful; see the notes after them.", "values": {"host_band_gap_eV": 6.84, "p_type_limit_above_valence_band_eV": null, "n_type_limit_below_conduction_band_eV": null, "growth_for_these_limits": "the best for each doping", "are_only_lower_bounds": true}, "structure": {"cell": {"a": 7.254, "c": 4.922}, "sites": [["La", "3f", 0.3271, 0, 0], ["C", "3g", 0.6015, 0, 0.5], ["O", "3g", 0.4231, 0, 0.5], ["O", "6i", 0.6853, 0, 0.2715], ["F", "1a", 0, 0, 0], ["F", "2c", "1/3", "2/3", 0]], "relaxed_in": "r²SCAN", "starting_structure": "a calculated one from the Materials Project"}, "ground_state": {"method": "r²SCAN", "program": "our DFT code", "energy_above_hull_meV_per_atom": 0, "magnetic_order": "none"}, "notes_on_the_results": {"notes": ["The perfect crystal gains by a distortion that a defect or a carrier set off in another calculation, so it is probably unstable at 0 K, and these numbers are for the undistorted form.", "p-type limit: not settled, since a calculation gave no energy for interstitial F (+) and the whole cell rearranged around one form of the F vacancy (+), which might pin first. The structures that did settle put it at 1.25 eV or more, counted from the valence-band top into the gap. With the Fermi level at that value, the F vacancy (+) costs nothing. This is with chemical potentials, counted from the elements at 0 K, of −9.59 eV for La, −1.89 eV for C, −1.10 eV for O and −2.81 eV for F, in equilibrium with O₂ gas at 1000 K and 1 bar, solid LaF₃ from the Materials Project and solid CO₂ from the Materials Project.", "In that growth, with the Fermi level at the valence-band top, the formation energies, in the order in which the donors would pin it, are −1.25 eV for the F vacancy (+), −2.40 eV for the CO₃ vacancy (2+), −3.33 eV for interstitial La (3+), −1.94 eV for the O vacancy (2+), −0.83 eV for F on O (+), −2.88 eV for La on F (4+), −1.34 eV for La on O (4+, spin 1/2), −0.22 eV for C on F (4+, spin 1/2), 0.11 eV for La on O (3+), 0.23 eV for La on F (3+, spin 1/2), 1.43 eV for C on F (3+), 0.78 eV for the O vacancy (+, spin 1/2), 1.59 eV for interstitial La (2+, spin 1/2), 3.33 eV for C on F (2+, spin 1/2), 4.53 eV for La on F (2+), 2.29 eV for the CO₃ vacancy (+, spin 1/2), 4.61 eV for La on O (2+, spin 1/2) and 9.53 eV for La on O (+). For interstitial C (4+), La on O (5+), C on F (+), C on F (5+), C on O (2+) and C on O (4+) there is only a rough estimate from PBEsol, by which each would pin the Fermi level later. Around the F vacancy (+), its 3 nearest La (at first 2.37 Å away) move about 0.1 Å outwards, and its 6 nearest O (at first 2.65 Å away) move about 0.2 Å inwards.", "n-type limit: not settled, since a calculation gave no energy for the C vacancy (4−) and the whole cell rearranged around one form of interstitial F (−), F on La (4−) and O on La (5−), which might pin first. The structures that did settle put it at 2.95 eV or more, counted from the conduction-band bottom into the gap. With the Fermi level at that value, the La vacancy (3−) and O on F (−) cost nothing. This is with chemical potentials, counted from the elements at 0 K, of −8.11 eV for La, 0.00 eV for C, −2.06 eV for O and −3.31 eV for F, in equilibrium with elemental C and solid LaF₃ from the Materials Project.", "In that growth, with the Fermi level at the conduction-band bottom, the formation energies, in the order in which the acceptors would pin it, are −8.84 eV for the La vacancy (3−), −2.95 eV for O on F (−), −2.47 eV for interstitial F (−), −3.07 eV for the La vacancy (2−, spin 1/2), −4.26 eV for O on La (3−), −1.48 eV for F on C (3−), −0.82 eV for C on O (2−), 0.62 eV for C on F (3−), 0.92 eV for O on C (2−), 1.53 eV for C on O (−, spin 1/2), 2.00 eV for the F vacancy (−) and 5.09 eV for C on F (−). For interstitial O (2−), F on La (2−), F on C (−), a lower form of F on C (3−), F on C (5−), F on C (2−), F on C (4−), O on La (−), a lower form of O on La (3−), O on La (2−), O on La (4−), a lower form of O on C (2−), O on C (4−), O on C (6−), O on C (−), O on C (3−), La on F (2−), La on F (4−), La on O (−), La on O (3−), a lower form of C on F (3−) and C on F (2−) there is only a rough estimate from PBEsol, by which each would pin the Fermi level later. Around the La vacancy (3−), its 3 nearest F (at first 2.37 to 2.44 Å away) move about 0.1 Å outwards, and its 6 nearest O (at first 2.56 to 2.69 Å away) move about 0.25 Å outwards.", "The F vacancy (2+), F on La (2+), F on C (3+), O on La (+), O on C (2+), O on C (+), C on O (6+) and C on O (5+) are left out, since each doesn't hold that charge here, and takes electrons from the valence band or from distant atoms. Interstitial F (2−) and C on O (4−) are left out, since each doesn't hold that charge here, and gives electrons to the conduction band or to distant atoms. F on La (+), F on C (+) and F on C (2+) are left out, since each gave no energy, so a limit may in truth lie deeper in the gap. Whether a defect holds a charge was tested only in PBEsol or r²SCAN, so a state that is left out might be held with the Fermi level between r²SCAN's band edge and HSE06's. One of the runs for each of F on C (3+), O on C (2+), C on F (5+), C on O (6+), F on La (2−), O on La (−), O on La (5−), O on C (6−) and C on O (2−) gave no usable energy, so a cheaper form may have been missed. A hole or an electron in a wide orbital that is made of a band's own states is taken to move with that band's edge from r²SCAN to HSE06. The formation energies above include that change, which is 0.85 eV for the La vacancy (2−, spin 1/2)."]}, "run_times": {"this_property": ["Our DFT code, r²SCAN single point (18 atoms, 80 k-points): 11 s on 4 vCPUs (AMD EPYC).", "Our DFT code, HSE06 single point with band energies (18 atoms, 36 k-points, bands at 2 k-points): 55 s on 16 vCPUs (AMD EPYC).", "Our DFT code, r²SCAN single point with band energies (18 atoms, 96 k-points, bands at 4 k-points): 11 s on 4 vCPUs (AMD EPYC).", "Our DFT code, r²SCAN DFPT Γ-point phonons, permittivity and Born charges with their ground state (18 atoms, 80 k-points, further k-points of its own for the field's response): 50 s on 16 vCPUs (AMD EPYC).", "pydefect, finite-size charge corrections, 162 runs: 2 to 4 s each on 4 vCPUs, summing to 6.5 min.", "Our DFT code, r²SCAN DFPT permittivity and Born charges with their ground state (18 atoms, 80 k-points, further k-points of its own for the field's response): 12 s on 16 vCPUs (AMD EPYC).", "Our DFT code, RPA@r²SCAN dielectric matrix at one q-point with its ground state (18 atoms, 2×2×2 k-mesh, 936 empty bands, 150 eV screening cutoff): 19 s on 16 vCPUs (AMD EPYC).", "Our DFT code, DD-RSH-CAM single point (18 atoms, 36 k-points): 48 s on 16 vCPUs (AMD EPYC).", "Our DFT code, DD-RSH-CAM's screened stand-in single point with band energies (18 atoms, 36 k-points, bands at 2 k-points): 67 s on 16 vCPUs (AMD EPYC).", "Its runs, timed or not, include those on the perfect crystal, and any on an element, but not those behind its hull of competing phases."]}}